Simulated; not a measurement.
{"formula": "CuAl(SO4)2", "space_group": "C2/m", "property": "orbital make-up of the electronic states", "method": {"name": "r²SCAN, with Löwdin's projections of the states", "program": "our DFT code", "known_error": "In our tests on 61 crystals, our DFT code and VASP agreed within 0.05 eV on a centre and 1 point on a share nine times in ten, but another choice of orbitals often changes a share by 10 to 60% of itself, and typically moves a centre by 0.1 eV, or by 0.3 for an early metal's d and 0.7 for a metal's p."}, "notes": ["Our DFT code projects the states on free atoms' orbitals, made orthogonal by Löwdin's method, and our own script averages over energy, so counts and shares are approximate.", "A shell's centre is the mean energy of the middle 80% of its filled states, over all its element's atoms, and its marks are the means around their 10% and 90% points. Its count includes its share of the bonds, so a formally empty shell has one too.", "Energies are from the valence-band top, and states are counted down to −12 eV. A shell may have gaps between its marks, so its centre is a mean and needn't be a level. Weight in a distant band can pull a mark far out, and the centre too.", "The shares of the highest filled and the lowest empty state are means over any states that are degenerate with them. Those within 0.3 eV can differ, since a flatter band nearby can outweigh that state.", "The remaining notes are on the crystal's structure and ground state.", "r²SCAN binds monovalent Cu in oxides too weakly against divalent Cu and the metal, by about 0.1 eV for each Cu atom in our test against measurement. So it makes Cu₂O unstable against CuO and Cu, though the real one is stable.", "r²SCAN puts Cu's and Ag's filled d levels too high, so such a compound's gap is typically 0.8 to 1.5 eV too narrow, and can close."], "caution": "Some of these results are doubtful; see the notes after them.", "structure": {"cell": {"a": 8.053, "b": 5.039, "c": 7.517, "beta": 100.28}, "sites": [["Cu", "2a", 0, 0, 0], ["Al", "2c", 0, 0, 0.5], ["S", "4i", 0.3196, 0, 0.2966], ["O", "4i", 0.2119, 0, 0.4353], ["O", "4i", 0.2252, 0, 0.1123], ["O", "8j", 0.0706, 0.262, 0.6786]], "relaxed_in": "r²SCAN", "starting_structure": "a calculated one, made by putting other elements into a structure from the Materials Project or the Crystallography Open Database and relaxing it with the learned potential PET-OMat"}, "values": {"filled_shells": {"Cu 3d": {"electrons_per_atom": 9.7, "centre_eV": -0.43, "lower_mark_eV": -1.3, "upper_mark_eV": -0.1}, "Al 3p": {"electrons_per_atom": 0.6, "centre_eV": -8.77, "lower_mark_eV": -10.5, "upper_mark_eV": -5.4}, "S 3p": {"electrons_per_atom": 1.2, "centre_eV": -9.23, "lower_mark_eV": -10.6, "upper_mark_eV": -5.9}, "O 2p": {"electrons_per_atom": 4.7, "centre_eV": -5.67, "lower_mark_eV": -9.7, "upper_mark_eV": -3.3}}, "shares_within_0.3_eV_of_the_valence_band_top_percent": {"Cu 3d": 80, "O 2p": 7, "S 3p": 1, "the rest": 12}, "shares_within_0.3_eV_of_the_conduction_band_bottom_percent": {"Cu 3d": 8, "O 2p": 4, "S 3p": 2, "Al 3p": 2, "the rest": 84}, "shares_of_the_highest_filled_state_percent": {"Cu 3d": 78, "O 2p": 8, "the rest": 13}, "shares_of_the_lowest_empty_state_percent": {"Cu 3d": 9, "O 2p": 3, "S 3p": 2, "the rest": 86}}, "ground_state": {"method": "r²SCAN", "program": "our DFT code", "energy_above_hull_meV_per_atom": 44, "magnetic_order": "none"}, "notes_on_the_results": {"notes": ["What a shell has below the lowest energy that is counted, as in the 2s bands of N, O and F, is left out, so its count can be short. That limit may run through a band here, so the marks and centres of Al 3p and S 3p may depend on it.", "The rest of the states lies in shells that aren't named, such as most elements' outer s, or in no orbital, as between the atoms. At the conduction-band bottom it is so large that the named shells are a poor description. Most metals' empty p shells aren't projected on, so their neighbours' counts and shares take in part of that weight."]}, "run_times": {"this_property": ["Our DFT code, r²SCAN single point with density of states (12 atoms, 144 k-points, 1,352-point k-mesh for the density of states): 18 s on 16 vCPUs (AMD EPYC)."]}}